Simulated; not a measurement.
{"material": "amorphous Sn₆₅Zn₂₂W₁₃ oxide", "family": "amorphous oxide semiconductors", "design": {"base": "Sn", "second": "Zn", "second_percent": 22, "third": "W", "third_percent": 13, "fourth": null, "fourth_percent": 0}, "nominal_atomic_percent": {"O": 65.64, "Sn": 22.34, "W": 4.47, "Zn": 7.56}, "method": "One cell of this glass, which learned potentials quenched from the melt and DFT then relaxed. One cell's values scatter about the glass's. Springs kept the hot anions from pairing. So fast a quench leaves more disorder than a real glass has, and the composition may really crystallise or unmix. VASP then calculated the cells in r²SCAN+rVV10 at one k-point, without spin. A cell counts as relaxed if no force is over 0.15 eV/Å. A learned potential proposes how the ions follow a strain or a field, and directions in which it slides are pinned. That can leave one cell's modulus a fifth too high. The moduli are Voigt's averages, an upper bound. Neighbours are counted within 1.32 times the cation's usual distance to its three nearest anions, and their means are over the cations. The mean bond length averages each kind of bond's median. The formation energy is from the elements' crystals and molecules, whose runs had their own cutoff and k-meshes, with no correction. The electrons' responses are plain r²SCAN's. ε∞ is from our DFT code, by perturbation theory on a 3×3×3 mesh, with the cells as VASP had relaxed them. The ions' part of κ is VASP's, with Born charges from a finite field at one k-point. The spectrum is VASP's, of independent electrons on a 3×3×3 mesh, with the empty bands raised by HSE06's shift. Tauc's line is fitted where α is 30,000 to 200,000 per cm, and no gap is given where it ends well below the cells' lowest transitions. The index is at 633 nm, from our DFT code's ε∞, with that spectrum's dispersion.", "check_against_measurements": {"summary": "Against measurements on dense films and bulk glasses of oxides and oxynitrides, this method's mean error, and its root-mean-square error in a change, were: density 1% low and 5% (45 cases); Young's modulus 18% low and 21% (29 cases); index 1% high and 3% (34 cases); dielectric constant κ 3% low and 37% (76 cases); Tauc gap 13% low and 23% (31 cases, and 1 with no value). Over amorphous materials of all sorts, they were 1% high and 2% for 50 bond lengths, and 1% high and 13% for 53 coordination numbers. No formation energy or thermal conductivity was compared. Those cases had ε∞ from VASP's finite field at one k-point, so the index and κ with our DFT code's ε∞ haven't been compared with measurements.", "properties": {"density": {"bar": "met", "least_change_taken_as_resolved": "12%"}, "Young's modulus": {"bar": "missed, with an error in a change of 21% (23% among films), against a bar of 11% and 64% for predicting no change", "least_change_taken_as_resolved": "26%"}, "refractive index": {"bar": "missed, with an error in a change of 4.1% among films, against a bar of 3.5% and 19% for predicting no change", "least_change_taken_as_resolved": "7%"}, "dielectric constant κ": {"bar": "missed, with an error in a change of 37% (45% among films), against a bar of 15% and 90% for predicting no change", "least_change_taken_as_resolved": "57%"}, "mean bond length": {"bar": "missed, with an error in a change of 2.7% among films, against a bar of 2% and 22% for predicting no change", "least_change_taken_as_resolved": "4%"}, "mean coordination number": {"bar": "missed, with an error in a change of 13% (15% among films), against a bar of 10% and 69% for predicting no change", "least_change_taken_as_resolved": "17%"}}}, "atoms_in_the_cell": {"O": 66, "Sn": 23, "W": 4, "Zn": 8}, "density_g_per_cm3": 6.518, "youngs_modulus_gpa": 112.707, "mean_coordination": 5.6, "mean_bond_length_angstrom": 2.041, "formation_energy_ev_per_atom": -1.789, "static_dielectric_constant": 15.713, "refractive_index": 2.123, "tauc_gap_ev": 3.045, "bulk_modulus_gpa": 98.015, "shear_modulus_gpa": 43.072, "electronic_dielectric_constant": 4.293, "hse06_gap_between_levels_at_gamma_ev": 2.623, "failures": [], "structure_from_the_learned_potential": {"cubic_cell_side_angstrom": 10.885, "positions_angstrom": {"O": [[5.162, 1.035, 2.757], [9.595, 10.276, 2.851], [2.705, 0.654, 0.819], [4.108, 10.175, 8.303], [0.497, 2.263, 10.104], [2.04, 9.632, 3.983], [10.323, 7.345, 10.553], [7.721, 9.998, 9.302], [4.881, 2.791, 7.005], [6.342, 9.059, 7.357], [0.337, 4.996, 0.19], [5.38, 8.626, 9.997], [6.24, 0.973, 8.389], [3.028, 4.682, 8.422], [7.514, 7.347, 5.906], [3.347, 8.5, 1.436], [10.803, 2.678, 1.92], [5.993, 5.676, 7.47], [5.729, 0.211, 10.731], [9.117, 2.581, 4.578], [8.404, 0.349, 6.359], [2.364, 4.442, 2.619], [9.882, 8.662, 5.259], [9.447, 4.236, 9.235], [4.785, 3.379, 3.903], [8.565, 7.08, 2.861], [2.17, 1.847, 6.542], [1.53, 9.439, 6.949], [10.762, 0.042, 0.435], [0.675, 4.541, 7.567], [6.604, 1.564, 4.886], [0.49, 7.729, 2.181], [7.631, 6.727, 9.559], [6.266, 3.151, 1.085], [5.657, 6.232, 4.601], [3.921, 0.535, 5.276], [10.313, 2.357, 7.086], [2.911, 7.373, 10.086], [8.466, 1.776, 10.795], [10.794, 5.156, 2.959], [9.495, 8.94, 7.942], [2.13, 2.134, 3.805], [1.207, 7.138, 8.259], [4.754, 8.901, 5.129], [9.618, 6.378, 7.761], [3.196, 4.619, 5.441], [1.058, 6.689, 5.662], [9.344, 5.325, 5.292], [0.543, 3.771, 4.942], [6.842, 3.728, 9.128], [5.387, 9.417, 2.658], [1.588, 9.631, 9.964], [8.641, 4.876, 0.879], [0.053, 0.336, 4.826], [5.318, 5.513, 10.305], [4.518, 2.606, 9.74], [3.648, 7.286, 7.181], [8.328, 9.229, 0.733], [7.142, 4.515, 3.103], [2.195, 1.053, 8.918], [7.438, 9.785, 4.392], [6.451, 7.187, 1.162], [2.952, 6.827, 3.824], [8.032, 3.733, 6.766], [4.649, 5.585, 1.808], [8.01, 1.293, 2.623]], "Sn": [[2.276, 5.667, 6.895], [1.842, 0.071, 5.562], [3.657, 2.588, 5.383], [8.176, 9.252, 6.33], [9.899, 3.337, 0.108], [8.944, 0.536, 4.4], [6.453, 2.554, 3.051], [4.104, 5.227, 3.653], [5.613, 10.699, 4.342], [10.836, 7.89, 6.808], [10.007, 6.303, 1.515], [0.027, 5.674, 9.186], [5.495, 7.363, 6.346], [6.6, 5.168, 1.073], [8.72, 8.32, 9.777], [3.652, 8.593, 3.427], [7.755, 6.005, 4.353], [4.551, 7.155, 0.352], [2.712, 8.658, 8.477], [7.914, 5.25, 8.227], [8.92, 0.196, 1.161], [4.908, 4.32, 8.678], [6.413, 2.087, 10.239]], "W": [[1.019, 3.434, 3.178], [1.434, 0.571, 10.491], [5.925, 10.032, 9.043], [9.762, 3.554, 5.909]], "Zn": [[1.104, 2.652, 8.099], [1.561, 8.176, 0.543], [7.268, 8.535, 2.313], [1.016, 6.522, 3.766], [4.515, 10.82, 1.337], [6.9, 2.022, 6.797], [0.115, 9.268, 3.594], [4.004, 1.411, 8.225]]}}, "structure_relaxed_by_dft": {"cubic_cell_side_angstrom": 10.873, "positions_angstrom": {"O": [[5.152, 1.035, 2.745], [9.666, 10.35, 2.842], [2.662, 0.612, 0.839], [4.106, 10.147, 8.306], [0.497, 2.267, 10.067], [2.025, 9.634, 3.982], [10.326, 7.355, 10.546], [7.736, 10.011, 9.297], [4.892, 2.81, 6.995], [6.349, 9.047, 7.356], [0.344, 4.996, 0.181], [5.402, 8.612, 10.0], [6.224, 0.964, 8.372], [3.008, 4.671, 8.407], [7.509, 7.35, 5.877], [3.323, 8.476, 1.441], [10.775, 2.637, 1.917], [5.993, 5.693, 7.472], [5.733, 0.211, 10.727], [9.115, 2.608, 4.56], [8.374, 0.355, 6.357], [2.368, 4.401, 2.635], [9.873, 8.652, 5.238], [9.435, 4.234, 9.221], [4.785, 3.373, 3.903], [8.576, 7.065, 2.856], [2.179, 1.854, 6.551], [1.539, 9.431, 6.938], [10.687, 0.044, 0.345], [0.651, 4.526, 7.53], [6.603, 1.567, 4.876], [0.492, 7.704, 2.189], [7.641, 6.729, 9.58], [6.255, 3.153, 1.081], [5.647, 6.215, 4.598], [3.93, 0.536, 5.282], [10.274, 2.332, 7.076], [2.931, 7.354, 10.061], [8.441, 1.782, 10.784], [10.782, 5.113, 2.941], [9.498, 8.944, 7.938], [2.116, 2.083, 3.811], [1.21, 7.121, 8.248], [4.755, 8.888, 5.125], [9.598, 6.382, 7.747], [3.19, 4.611, 5.433], [1.052, 6.692, 5.655], [9.348, 5.337, 5.28], [0.563, 3.754, 4.954], [6.838, 3.731, 9.124], [5.362, 9.401, 2.656], [1.571, 9.592, 9.932], [8.636, 4.864, 0.878], [0.031, 0.36, 4.915], [5.316, 5.518, 10.287], [4.507, 2.609, 9.725], [3.645, 7.268, 7.16], [8.317, 9.221, 0.765], [7.128, 4.512, 3.097], [2.187, 1.03, 8.905], [7.45, 9.78, 4.351], [6.445, 7.187, 1.192], [2.946, 6.812, 3.829], [8.018, 3.746, 6.754], [4.634, 5.576, 1.801], [7.984, 1.292, 2.624]], "Sn": [[2.265, 5.653, 6.875], [1.841, 0.085, 5.553], [3.665, 2.591, 5.384], [8.181, 9.246, 6.318], [9.889, 3.322, 0.102], [8.952, 0.565, 4.404], [6.439, 2.557, 3.041], [4.1, 5.214, 3.645], [5.613, 10.689, 4.327], [10.833, 7.901, 6.799], [10.003, 6.286, 1.508], [0.027, 5.665, 9.16], [5.493, 7.358, 6.331], [6.596, 5.17, 1.064], [8.719, 8.336, 9.787], [3.627, 8.585, 3.431], [7.751, 5.994, 4.341], [4.551, 7.155, 0.367], [2.718, 8.634, 8.461], [7.903, 5.26, 8.23], [8.895, 0.212, 1.166], [4.895, 4.326, 8.669], [6.397, 2.091, 10.227]], "W": [[1.008, 3.398, 3.182], [1.415, 0.541, 10.464], [5.93, 10.019, 9.029], [9.758, 3.57, 5.917]], "Zn": [[1.078, 2.626, 8.089], [1.549, 8.153, 0.526], [7.267, 8.543, 2.35], [1.009, 6.479, 3.768], [4.489, 10.807, 1.325], [6.904, 2.023, 6.785], [0.11, 9.223, 3.57], [3.984, 1.415, 8.206]]}}, "run_times": ["melt and quench on the learned potential PET-MAD-S 1.6, 6 runs (98 to 101 atoms): 2,464 to 4,513 s each on 16 vCPUs (AMD EPYC, Intel Xeon).", "r²SCAN response to a field in our DFT code, 4 runs (98 to 101 atoms): 29 to 32 s each on one H100."]}